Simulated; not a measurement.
{"formula": "FeRh3Pt12", "space_group": "P4/mmm", "property": "magnetic ground state among collinear orders", "method": {"name": "r²SCAN", "program": "dft", "known_error": "On metals of V to Ni other than oxides and halides in our tests, it told rightly whether a magnet has a net moment or is an antiferromagnet in 82 of 96, made strong magnets' net moments 14% too large on average, and gave moments to 13 of 22 that have no magnetic order. Its competing phases and elements may have used any of our builds. Put on one zero, their energies agreed within 0.13 meV per atom in nine of ten, but about one magnetic run in fifty ended in another state."}, "notes": ["The moments are spins alone, and a site's is that within a sphere whose radius is about 0.4 of its atom's shortest bond.", "A label such as Rh1 counts that element's sites, in the structure's order.", "Moments that are too large can reverse the polarisation's sign, as they do in iron.", "r²SCAN puts the magnetic metals Cr, Fe and Co too low in energy beside many of their compounds, so one that has been made can seem unstable, most of all where that element is among its competing phases.", "In our tests r²SCAN made most magnetic metals' net moments too large, a few by over half. A weak moment can be several times too large, and even a large one may not be real."], "caution": "Some of these results are doubtful; see the notes after them.", "structure": {"cell": {"a": 3.905, "c": 15.616}, "sites": [["Fe", "1a", 0, 0, 0], ["Rh", "1b", 0, 0, 0.5], ["Rh", "2g", 0, 0, 0.2514], ["Pt", "1c", 0.5, 0.5, 0], ["Pt", "1d", 0.5, 0.5, 0.5], ["Pt", "2h", 0.5, 0.5, 0.248], ["Pt", "4i", 0, 0.5, 0.122], ["Pt", "4i", 0, 0.5, 0.3747]], "relaxed_in": "r²SCAN", "starting_structure": "a calculated one from the Alexandria database"}, "values": {"magnetic_order": "ferromagnetic", "kind_of_order_is_decided_in_this_method": true, "net_moment_μB_per_formula_unit": 10.2, "magnetisation_T": 0.5, "site_moments_μB": {"Fe": 3.55, "Rh1": 0.66, "Rh2": 0.77, "Pt1": 0.41, "Pt2": 0.42, "Pt3": 0.35, "Pt4": 0.41, "Pt5": 0.39}, "spin_polarisation_at_fermi_level_percent": -10, "list_of_orders": [{"order": "parallel spins", "energy_meV_per_magnetic_atom": 0}, {"order": "parallel spins on Fe with Rh2 opposed", "energy_meV_per_magnetic_atom": 8.9}, {"order": "spins opposed in none of the Fe–Fe pairs at 3.91 Å and all at 15.62 Å", "energy_meV_per_magnetic_atom": 8.9}, {"order": "spins opposed in all of the Fe–Fe pairs at 3.91 Å and all at 15.62 Å", "energy_meV_per_magnetic_atom": 68}]}, "ground_state": {"method": "r²SCAN", "program": "dft", "energy_above_hull_meV_per_atom": 21}, "notes_on_the_results": {"notes": ["By their coarse meshes of k-points, the list's energies can be several meV off.", "The polarisation is averaged over about 0.1 eV, and is negative since it favours the minority spin.", "This is the lowest state found from nine collinear starts. The list's distances and energies, per Fe, are from rougher runs with fewer k-points, on the structure relaxed from parallel spins. With the two compared states relaxed and with the full k-points, the best other state lies 30 meV per Fe higher. The list leaves out further states, from +72 up.", "Its bands and formation energy have no values with spin–orbit coupling, since the run with it ended with other moments than the run without, which may or may not be the coupling's doing.", "The sizes of their spin moments in μB with the coupling, and in brackets without it, are: Fe 3.54 (3.55), Rh 0.04 to 0.24 (0.55 to 0.66), Pt 0.05 to 0.27 (0.31 to 0.41), net 3.80 (9.50) per formula unit.", "The ground state leaves out spin–orbit coupling, which is strong on Rh, and can change or remove the moments, and with them the order and any gap."]}}